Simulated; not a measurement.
{"property": "core-level binding energies and their shifts (XPS)", "surface": "bare α-Al₂O₃(0001)", "species": "WOCl4 (tetrachlorooxotungsten), adsorbed whole. Its W is bonded to 1 O of the surface; 2 of its Cl are each bonded to 1 Al of the surface; its O is bonded to 1 Al of the surface. Within the slab 2 Al–O bonds opened.", "structure_from": "r²SCAN+rVV10 in our DFT code relaxed it, after a search with a learned potential. It's the lowest structure found in which the adsorbate stays whole, but the search also met a lower product of a reaction. In that functional it lies at -2.98 eV from the clean slab and the free adsorbate.", "series": ["Core levels after adsorption of compounds of W on bare α-Al₂O₃(0001), changing the ligands", "Core levels after adsorption of WOCl4 on bare oxides, changing the oxide", "Core levels after adsorption of WOCl4 on α-Al₂O₃(0001), changing how the surface is ended"], "slab": "The slab was cut from the bulk crystal, with 4 Al–O₃–Al layers, of which the lowest is held. Its back is bare and relaxed. Here its cell has 56 Al, 85 O, W and 4 Cl in all, on 1.37 nm², which makes 0.73 of the added species per nm².", "definition": "A binding energy is the energy that takes one electron out of that atom's core shell, with the other electrons relaxed and the nuclei held, as in the main line of an X-ray photoelectron spectrum (XPS). It counts from the clean face's vacuum level, with the substrate's own lines held where they are on the clean face, as spectra are aligned in practice. A measured spectrum counts from the sample's Fermi level, and so lies several eV lower, so it's the distances between the lines here, the substrate's included, that compare with one. A shift is this line less the other, so that a positive one is a higher binding energy. Its initial-state part is the change in the depth of the shell's Kohn–Sham level without a hole, and its final-state part is the rest, which is negative where the hole is better screened. Satellites, multiplets and vibrations are left out.", "method": "Plane-wave PAW DFT in VASP 6.6.1, in r²SCAN, HSE06 and PBEsol, all on that one structure, with a cutoff of 450 eV, real-space projectors, Gaussian smearing of 0.05 eV, the Γ point, and the Coulomb kernel cut off across the vacuum. The PAW files are Al_GW, O, W_sv_GW and Cl_GW. Each energy is the difference of two self-consistent total energies, with and without the hole (ΔSCF). The hole is spherical and has no spin, and the rest of the core is frozen. The runs have no spin. The electron leaves the slab. Our own classical correction turns the thin slab, with a hole in every cell, into a thick solid with one hole. It treats the hole as a charge in a layered dielectric (after Komsa and Pasquarello, Phys. Rev. Lett. 110, 095505, 2013), whose permittivity is the slab's own answer to a field in r²SCAN. With a hole the bands' fillings are held, with few or no empty bands, so VASP's warnings of too few bands and of their order are expected. The energy is minimised until a step gains under 3 meV, or for at most 16 steps (twice, if those still gain over 30), in PBEsol from the ground state's orbitals, and then in each other functional from the last one's. That aims at the state which grows out of the ground state, though where the hole pulls an empty level down, electrons can drift into it. Charges are Bader's, from critic2, and count the hole's own. They're only a rough guide to a shift, since a hole makes its atom's basin swell, and the border between two atoms of one element moves easily. So a species' gain of Bader electrons overstates what the hole draws from the slab, most of all where its atom is bonded to the surface. A bond here is a distance within about 0.4 Å of the sum of two covalent radii.", "scale": "The calculation gives only differences, so each functional is made to match one measured line of each element, which no shift depends on: W 4f7/2 at 31.4 eV from the Fermi level in tungsten (as given by the X-Ray Data Booklet), with HSE06 made to match r²SCAN on a smaller cell of it; Cl 2p3/2 at 207.39 eV in HCl gas (as given by Beach, 1985); O 1s at 539.9 eV in H2O gas (as given by Ozaki et al., 2016); Al 2p3/2 at 72.7 eV from the Fermi level in aluminium (as given by Preobrajenski et al., 2021), with HSE06 made to match r²SCAN on AlCl3 gas instead. ", "known_errors": "Our lab check was on OH, water and small molecules on oxides, half of them on TiO₂. r²SCAN missed 14 measured shifts between two lines of one element in one sample by 0.30 eV on average, or 11% of their mean size (HSE06 by 0.31 eV and PBEsol by 0.29 eV), and by 1.1 at most, and had the right sign in 14 of the 14 of 0.2 eV or more. It missed 4 distances between lines of unlike elements by 0.34 eV on average, or 0.16% (HSE06 by 0.26 eV and PBEsol by 0.53 eV), and by 0.5 at most. That met our own marks. It had no case like this one, with such a species on this sort of substrate, so these values' errors may be larger. A transition metal's own line in a compound is less sure: r²SCAN missed 6 measured shifts of Ti, Cr, Fe and Co between gases by 0.45 eV on average, or 18% (HSE06 by 0.30 eV). The scale of W and Al is set in a metallic crystal, and carries over to other materials less well. On such scales r²SCAN's binding energies of gases were off from measurements by -0.1 to +0.1 eV for Sn, -1.2 to -0.3 eV for Ti, -1.1 to -0.3 eV for Cr, +0.3 to +0.4 eV for Fe and +0.2 to +0.9 eV for Co (at most 0.3%), and no other element was tested. A distance between such a line and another element's has that error too, and shifts between like compounds should be surer. On the molecules by which we chose the PAW files, r²SCAN's shifts differed on average from those of all-electron PySCF, whose whole core relaxes, by 0.07 eV for W (1%; 4 molecules; 0.03 eV in the final-state part alone), 0.09 eV for Cl (3%; 7 molecules; 0.03 eV in the final-state part alone), 0.03 eV for O (2%; 8 molecules; 0.05 eV in the final-state part alone) and 0.15 eV for Al (6%; 6 molecules; 0.09 eV in the final-state part alone). In tests on a few insulators and semiconductors, a line moved by 0.03 eV on average and 0.16 at most with the holes twice as far apart, at the same coverage (21 holes, in PBEsol); by 0.03 eV on average and 0.10 at most with a thicker slab (9 holes, in PBEsol); by 0.01 eV on average and 0.08 at most with a finer k-mesh (15 holes, in PBEsol); by 0.03 eV on average and 0.13 at most with a cutoff of 600 eV and exact projectors (9 holes, in r²SCAN). Between our thin slabs of one compound, the distance of the substrate's own lines from each other varies by up to about 0.4 eV (0.7 in SrTiO₃). No shift of a surface species from a free molecule was checked against measurements, and such a one also has the error of the face's vacuum level. The lines are for this coverage, and include the field of the species in the other cells. In three PBEsol tests outside metals, a quarter of the coverage moved a line by 0.14 to 0.37 eV, or 14 to 27% of the species' change to the vacuum level. A line also depends on its structure: bonds 0.02 Å shorter moved one molecule's Hf 4f by 0.22 eV.", "doubts_on_the_structure": ["It counts as whole, but has 1 W–Cl bond stretched by over 18%, and so has gone part of the way to a reaction."], "substrate": {"about": "Its own lines are of a hole on one atom near the clean slab's middle, which is only 3 Å under its outermost atoms, moved by their initial-state shifts to the mean of that element's atoms there.", "binding_energy_eV": {"Al 2p3/2": {"r²SCAN": 78.69, "HSE06": 78.57, "PBEsol": 78.47}, "O 1s": {"r²SCAN": 535.34, "HSE06": 535.24, "PBEsol": 535.46}}, "electronic_permittivity_in_the_slab's_middle_in_r²SCAN": 3.2, "change_of_the_vacuum_level_from_the_clean_face's_in_r²SCAN_eV": 0.37}, "lines": [{"line": "W 4f7/2", "atom": "W1", "which_is": "W in WOCl4, bonded to O and 4 Cl, and to O of the surface", "atoms_like_it_with_itself": 1, "bond_lengths_ang": {"O": [1.74], "Cl": [2.27, 2.29, 2.55, 2.77], "surface O": [1.81]}, "height_over_the_clean_face's_outermost_heavy_atom_ang": 2.5, "doubt": "Its energy was slow to settle, probably as electrons drifted into a level that the hole pulls down. So every functional's value may include some or all of that transfer, and a measured line may be split, or lie higher. The functionals differ by over 1 eV, which is far more than usual.", "binding_energy_eV": {"r²SCAN": 41.18, "HSE06": 41.77, "PBEsol": 40.75}, "shifts": [{"from": "free WOCl4's W bonded to O and 4 Cl", "eV": {"r²SCAN": -1.71, "HSE06": -1.41, "PBEsol": -1.67}, "initial-state_part_in_r²SCAN_eV": 0.07, "final-state_part_in_r²SCAN_eV": -1.78}], "in_r²SCAN": {"bader_charge_without_and_with_the_hole_e": [2.72, 2.38], "species'_gain_of_bader_electrons_with_the_hole": 0.64, "correction_for_the_hole's_images_already_included_eV": 2.33}}, {"line": "Cl 2p3/2", "atom": "Cl2", "which_is": "Cl in WOCl4, bonded to W, and to Al of the surface", "atoms_like_it_with_itself": 2, "bond_lengths_ang": {"W": [2.77], "surface Al": [2.21]}, "height_over_the_clean_face's_outermost_heavy_atom_ang": 2.9, "binding_energy_eV": {"r²SCAN": 204.7, "HSE06": 204.75, "PBEsol": 204.69}, "shifts": [{"from": "free WOCl4's Cl bonded to W", "eV": {"r²SCAN": -1.31, "HSE06": -1.3, "PBEsol": -1.33}, "initial-state_part_in_r²SCAN_eV": -0.81, "final-state_part_in_r²SCAN_eV": -0.5}], "in_r²SCAN": {"bader_charge_without_and_with_the_hole_e": [-0.75, 0.01], "species'_gain_of_bader_electrons_with_the_hole": 0.14, "range_of_the_like_atoms'_initial-state_shifts_from_this_one_eV": [0.0, 0.26], "correction_for_the_hole's_images_already_included_eV": 2.54}}, {"line": "O 1s", "atom": "O3", "which_is": "O in WOCl4, bonded to W, and to Al of the surface", "atoms_like_it_with_itself": 1, "bond_lengths_ang": {"W": [1.74], "surface Al": [1.91]}, "height_over_the_clean_face's_outermost_heavy_atom_ang": 2.1, "rerun": "So r²SCAN and HSE06 were run again from r²SCAN's own ground state, which stops sooner, with less of that transfer, and those are the values here. Where a transfer is real, the first value may be the better one. PBEsol's correction for the images takes the new dipole too. At first r²SCAN gave 537.39 eV.", "doubt": "Its energy was slow to settle, probably as electrons drifted into a level that the hole pulls down. So every functional's value may include some or all of that transfer, and a measured line may be split, or lie higher. ", "binding_energy_eV": {"r²SCAN": 537.51, "HSE06": 537.6, "PBEsol": 537.48}, "shifts": [{"from": "the substrate's own line", "eV": {"r²SCAN": 2.17, "HSE06": 2.37, "PBEsol": 2.02}, "initial-state_part_in_r²SCAN_eV": 3.17, "final-state_part_in_r²SCAN_eV": -1.0}, {"from": "free WOCl4's O bonded to W", "eV": {"r²SCAN": -1.34, "HSE06": -1.33, "PBEsol": -1.39}, "initial-state_part_in_r²SCAN_eV": -0.36, "final-state_part_in_r²SCAN_eV": -0.98}], "in_r²SCAN": {"bader_charge_without_and_with_the_hole_e": [-1.01, -0.67], "species'_gain_of_bader_electrons_with_the_hole": 0.26, "correction_for_the_hole's_images_already_included_eV": 2.49}}, {"line": "Cl 2p3/2", "atom": "Cl4", "which_is": "Cl in WOCl4, bonded to W", "atoms_like_it_with_itself": 1, "bond_lengths_ang": {"W": [2.29]}, "height_over_the_clean_face's_outermost_heavy_atom_ang": 4.7, "doubt": "Its energy was slow to settle, probably as electrons drifted into a level that the hole pulls down. So every functional's value may include some or all of that transfer, and a measured line may be split, or lie higher. ", "binding_energy_eV": {"r²SCAN": 204.42, "HSE06": 204.58, "PBEsol": 204.41}, "shifts": [{"from": "free WOCl4's Cl bonded to W", "eV": {"r²SCAN": -1.58, "HSE06": -1.47, "PBEsol": -1.6}, "initial-state_part_in_r²SCAN_eV": -0.5, "final-state_part_in_r²SCAN_eV": -1.08}], "in_r²SCAN": {"bader_charge_without_and_with_the_hole_e": [-0.47, 0.12], "species'_gain_of_bader_electrons_with_the_hole": 0.34, "correction_for_the_hole's_images_already_included_eV": 2.63}}, {"line": "Cl 2p3/2", "atom": "Cl5", "which_is": "Cl in WOCl4, bonded to W", "atoms_like_it_with_itself": 1, "bond_lengths_ang": {"W": [2.27]}, "height_over_the_clean_face's_outermost_heavy_atom_ang": 3.0, "doubt": "Its energy was slow to settle, probably as electrons drifted into a level that the hole pulls down. So every functional's value may include some or all of that transfer, and a measured line may be split, or lie higher. ", "binding_energy_eV": {"r²SCAN": 204.78, "HSE06": 204.89, "PBEsol": 204.75}, "shifts": [{"from": "free WOCl4's Cl bonded to W", "eV": {"r²SCAN": -1.23, "HSE06": -1.16, "PBEsol": -1.27}, "initial-state_part_in_r²SCAN_eV": -0.15, "final-state_part_in_r²SCAN_eV": -1.08}], "in_r²SCAN": {"bader_charge_without_and_with_the_hole_e": [-0.43, 0.12], "species'_gain_of_bader_electrons_with_the_hole": 0.25, "correction_for_the_hole's_images_already_included_eV": 2.53}}, {"line": "O 1s", "atom": "O6", "which_is": "surface O bonded to Al, and to W of the species", "atoms_like_it_with_itself": 1, "bond_lengths_ang": {"Al": [1.88], "species W": [1.81]}, "height_over_the_clean_face's_outermost_heavy_atom_ang": 0.8, "doubt": "Its energy was slow to settle, probably as electrons drifted into a level that the hole pulls down. So every functional's value may include some or all of that transfer, and a measured line may be split, or lie higher. ", "binding_energy_eV": {"r²SCAN": 537.0, "HSE06": 537.06, "PBEsol": 537.03}, "shifts": [{"from": "the substrate's own line", "eV": {"r²SCAN": 1.66, "HSE06": 1.83, "PBEsol": 1.57}, "initial-state_part_in_r²SCAN_eV": 2.72, "final-state_part_in_r²SCAN_eV": -1.06}], "in_r²SCAN": {"bader_charge_without_and_with_the_hole_e": [-1.16, -0.76], "correction_for_the_hole's_images_already_included_eV": 2.45}}, {"line": "Al 2p3/2", "atom": "Al7", "which_is": "surface Al bonded to 3 O, and to O of the species", "atoms_like_it_with_itself": 1, "bond_lengths_ang": {"O": [1.72, 1.72, 1.73], "species O": [1.91]}, "height_over_the_clean_face's_outermost_heavy_atom_ang": 0.3, "binding_energy_eV": {"r²SCAN": 78.78, "HSE06": 78.74, "PBEsol": 78.64}, "shifts": [{"from": "the substrate's own line", "eV": {"r²SCAN": 0.09, "HSE06": 0.16, "PBEsol": 0.16}, "initial-state_part_in_r²SCAN_eV": -0.19, "final-state_part_in_r²SCAN_eV": 0.28}], "in_r²SCAN": {"bader_charge_without_and_with_the_hole_e": [2.48, 2.97], "correction_for_the_hole's_images_already_included_eV": 2.3}}, {"line": "Al 2p3/2", "atom": "Al8", "which_is": "surface Al bonded to 3 O, and to Cl of the species", "atoms_like_it_with_itself": 1, "bond_lengths_ang": {"O": [1.72, 1.72, 1.74], "species Cl": [2.44]}, "height_over_the_clean_face's_outermost_heavy_atom_ang": 0.3, "binding_energy_eV": {"r²SCAN": 78.86, "HSE06": 78.83, "PBEsol": 78.7}, "shifts": [{"from": "the substrate's own line", "eV": {"r²SCAN": 0.17, "HSE06": 0.26, "PBEsol": 0.22}, "initial-state_part_in_r²SCAN_eV": -0.02, "final-state_part_in_r²SCAN_eV": 0.19}], "in_r²SCAN": {"bader_charge_without_and_with_the_hole_e": [2.46, 2.84], "correction_for_the_hole's_images_already_included_eV": 2.31}}, {"line": "Al 2p3/2", "atom": "Al9", "which_is": "surface Al bonded to 3 O, and to Cl of the species", "atoms_like_it_with_itself": 1, "bond_lengths_ang": {"O": [1.7, 1.71, 1.88], "species Cl": [2.21]}, "height_over_the_clean_face's_outermost_heavy_atom_ang": 0.7, "binding_energy_eV": {"r²SCAN": 79.32, "HSE06": 79.3, "PBEsol": 79.14}, "shifts": [{"from": "the substrate's own line", "eV": {"r²SCAN": 0.63, "HSE06": 0.72, "PBEsol": 0.66}, "initial-state_part_in_r²SCAN_eV": 0.46, "final-state_part_in_r²SCAN_eV": 0.17}], "in_r²SCAN": {"bader_charge_without_and_with_the_hole_e": [2.47, 2.88], "correction_for_the_hole's_images_already_included_eV": 2.37}}, {"line": "Al 2p3/2", "atom": "Al10", "which_is": "surface Al bonded to 5 O", "atoms_like_it_with_itself": 2, "bond_lengths_ang": {"O": [1.78, 1.83, 1.86, 1.87, 1.87]}, "height_over_the_clean_face's_outermost_heavy_atom_ang": -1.6, "binding_energy_eV": {"r²SCAN": 78.7, "HSE06": 78.62, "PBEsol": 78.52}, "shifts": [{"from": "the substrate's own line", "eV": {"r²SCAN": 0.01, "HSE06": 0.05, "PBEsol": 0.04}, "initial-state_part_in_r²SCAN_eV": -0.08, "final-state_part_in_r²SCAN_eV": 0.09}], "in_r²SCAN": {"bader_charge_without_and_with_the_hole_e": [2.5, 2.96], "range_of_the_like_atoms'_initial-state_shifts_from_this_one_eV": [0.0, 0.15], "correction_for_the_hole's_images_already_included_eV": 2.2}}], "agreement_of_the_functionals": {"shifts_whose_sign_they_agree_on": 9, "shifts_whose_sign_they_disagree_on": 0, "other_shifts_within_0.1_eV_of_zero_in_one_or_more": 2, "their_mean_span": "0.14 eV, or 13% of the shifts' mean size"}, "clean_face's_top_atoms'_binding_energies_in_r²SCAN_eV": ["Al bonded to 3 O, 0.0 Å deep: 79.04", "O bonded to 3 Al, 0.1 Å deep: 535.48", "Al bonded to 6 O, 1.0 Å deep: 78.19", "Al bonded to 6 O, 1.3 Å deep: 78.65"], "structure": {"about": "In Å, with z along the outward normal. The atoms with lines are numbered, and the rest of the species and the slab's nearest atoms follow.", "cell_ang": [[12.576, 0.0, 0.0], [-6.288, 10.891, 0.0], [0.0, 0.0, 22.0]], "atoms": ["W1 0.00 0.00 0.00", "Cl2 0.58 -2.68 0.39", "O3 -0.36 1.65 -0.41", "Cl4 0.44 0.06 2.25", "Cl5 -2.14 -0.58 0.48", "O6 -0.02 -0.80 -1.62", "Al7 -0.68 2.31 -2.18", "Al8 3.63 0.76 -2.16", "Al9 0.28 -2.65 -1.80", "Al10 1.20 0.36 -4.03", "Cl 2.51 0.44 -0.02", "O 1.71 -2.89 -2.67", "O -1.08 -3.36 -2.57", "O 0.81 1.69 -2.78", "O -0.98 3.95 -2.60", "O 3.46 2.41 -2.63", "O 2.39 -0.25 -2.79", "O -1.97 1.27 -2.65", "O 5.22 0.23 -2.59", "O 2.30 1.48 -4.87", "O 1.45 -1.30 -4.82", "O -0.49 0.68 -4.77", "Al -1.72 -0.20 -3.59", "Al 1.97 2.88 -3.50", "Al 2.83 -1.80 -3.52", "O 0.79 -5.30 -2.58", "O -2.71 -1.31 -2.60", "Al -0.72 -4.89 -3.47", "Al -2.49 4.41 -3.45", "O 4.34 -2.20 -2.62", "O 1.57 4.38 -2.59", "O -2.24 2.98 -4.76", "O 0.60 3.37 -4.79", "Al 6.41 1.30 -3.44", "O 3.98 -0.84 -4.80"]}, "run_times": ["the ground state of a slab in VASP, in PBEsol and then r²SCAN and then HSE06, with its answer to a field (146 atoms): 1,734 s on 16 vCPUs (AMD EPYC).", "a core hole of a slab in VASP, in PBEsol and then r²SCAN and then HSE06, 10 runs (146 atoms): 1,295 to 3,291 s each on 16 vCPUs (AMD EPYC, Intel Xeon).", "a core hole of a slab in VASP, in r²SCAN and then HSE06, 2 runs (146 atoms): 1,849 to 3,232 s each on 16 vCPUs (AMD EPYC)."]}